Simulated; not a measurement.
{"formula": "Sr2Ni4ZnAs3", "space_group": "P-4m2", "property": "Bader charges", "method": {"name": "r²SCAN, with Bader's analysis of the density", "program": "our DFT code", "known_error": "In our tests on over 100 crystals, our DFT code's and VASP's mean charges of an element differed by 0.01 e in the median, and by about 0.3 e at most, in perchlorates, where our DFT code's match a calculation with all the electrons."}, "notes": ["Sites are numbered by element in the order of the structure's list, and are given only where an element's atoms differ by 0.05 e or more.", "A Bader charge is not an oxidation state: in a salt it's usually smaller, and in an alloy it also counts how the atoms share the space.", "Our own script averages the atoms' charges, and gives any maximum of the density on a bond between two like atoms of a non-metal or metalloid to those atoms.", "Electrons between the atoms, as in an electride, count as an atom's unless the density has a maximum there."], "structure": {"cell": {"a": 4.184, "c": 9.685}, "sites": [["Sr", "2g", 0, 0.5, 0.2472], ["Ni", "1a", 0, 0, 0], ["Ni", "1b", 0.5, 0.5, 0], ["Ni", "2g", 0, 0.5, 0.6221], ["Zn", "1c", 0.5, 0.5, 0.5], ["As", "1d", 0, 0, 0.5], ["As", "2g", 0, 0.5, 0.8727]], "relaxed_in": "r²SCAN", "starting_structure": "a calculated one from the Alexandria database"}, "values": {"mean_charges_e": {"Sr": 1.36, "Ni": -0.16, "Zn": 0.13, "As": -0.73}, "charges_of_unlike_sites_e": {"Ni1": -0.02, "Ni2": -0.02, "Ni3": -0.3, "As1": -0.67, "As2": -0.76}, "mean_basin_volumes_Å3": {"Sr": 16.9, "Ni": 14.4, "Zn": 14.8, "As": 21.1}}, "ground_state": {"method": "r²SCAN", "program": "our DFT code", "energy_above_hull_meV_per_atom": 66, "magnetic_order": "none"}, "run_times": {"this_property": ["Our DFT code, r²SCAN single point with Bader charges (10 atoms, 576 k-points): 62 s on 4 vCPUs (AMD EPYC)."]}}